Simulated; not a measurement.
{"formula": "AgMg2WO6", "space_group": "P1", "property": "phonon spectrum", "method": {"name": "harmonic phonons by finite displacements in r²SCAN", "program": "The DFT code for the forces and phonopy 4.13 for the interpolation, with our own scripts for the force constants and sums", "known_error": "In our tests of r²SCAN on magnetic insulators, mostly with a U, the highest optical frequency at Γ, without any longitudinal shift, was typically 1% from the measured one and at worst 35% (17 crystals), and the entropy, which lacks the spins' part, up to 22% too low (4)."}, "notes": ["The force constants are from frozen waves at 8 distinct wavevectors, on a superlattice that is at least 10 Å across.", "The sums over the modes are given whether or not the crystal survives to each temperature, and leave out anharmonicity, thermal expansion and the spins' part.", "An instability between the calculated wavevectors could be missed, as could a weak one to a uniform strain.", "The Debye temperature is that of a Debye spectrum with the same mean frequency, and can lie far from the usual one, which rests on the sound waves.", "Wavevectors q are in the reciprocal axes of the conventional cell.", "The values leave out spin–orbit coupling.", "The remaining notes are on the crystal's structure and ground state.", "r²SCAN can choose the wrong magnetic order, or give one to a crystal that really has none."], "caution": "Some of these results are doubtful; see the notes after them.", "structure": {"cell": {"a": 5.146, "b": 5.293, "c": 5.548, "alpha": 62.98, "beta": 89.65, "gamma": 61.29}, "sites": [["Ag", "1a", 0, 0, 0], ["Mg", "1a", 0.28, 0.4323, 0.8562], ["Mg", "1a", 0.782, 0.4368, 0.3603], ["W", "1a", 0.4881, 0.0266, 0.4669], ["O", "1a", 0.0888, 0.2411, 0.1747], ["O", "1a", 0.2143, 0.2119, 0.6518], ["O", "1a", 0.4325, 0.4494, 0.1929], ["O", "1a", 0.5269, 0.6122, 0.6206], ["O", "1a", 0.664, 0.9146, 0.1799], ["O", "1a", 0.8561, 0.905, 0.6653]], "relaxed_in": "r²SCAN", "starting_structure": "a calculated one from the Materials Project"}, "values": {"has_imaginary_modes": false, "highest_frequency_cm-1": 807, "optical_frequencies_at_gamma_cm-1": [110, 150, 166, 172, 200, 224, 234, 255, 256, 288, 299, 310, 337, 354, 361, 383, 402, 424, 454, 499, 530, 552, 562, 607, 635, 660, 795], "frequencies_at_zone_boundary_cm-1": {"q = (1/2, 1/2, 0)": [71, 89, 95, 113, 135, 136, 194, 222, 234, 237, 249, 280, 291, 301, 303, 336, 350, 357, 375, 402, 424, 459, 494, 553, 564, 584, 615, 640, 726, 797], "q = (0, 1/2, 0)": [72, 86, 104, 135, 137, 142, 170, 199, 228, 250, 258, 268, 287, 298, 332, 342, 362, 367, 372, 392, 436, 471, 511, 546, 562, 568, 627, 664, 695, 799], "q = (0, 1/2, 1/2)": [77, 89, 96, 117, 128, 135, 181, 224, 233, 246, 270, 287, 292, 297, 311, 339, 346, 363, 378, 395, 414, 473, 516, 548, 566, 570, 600, 658, 719, 800], "q = (1/2, 1/2, 1/2)": [79, 89, 100, 111, 128, 154, 189, 198, 214, 242, 258, 267, 290, 320, 331, 346, 367, 377, 382, 404, 419, 480, 494, 550, 557, 582, 604, 644, 710, 791], "q = (0, 0, 1/2)": [79, 91, 100, 116, 125, 138, 189, 208, 227, 256, 258, 274, 281, 308, 331, 342, 358, 370, 388, 397, 405, 462, 513, 558, 564, 582, 619, 662, 683, 805], "q = (1/2, 0, 0)": [86, 91, 98, 116, 129, 133, 200, 210, 231, 256, 263, 270, 281, 296, 309, 342, 357, 370, 389, 406, 424, 463, 505, 524, 555, 581, 613, 669, 710, 795], "q = (1/2, 0, 1/2)": [86, 92, 104, 115, 124, 158, 178, 198, 229, 239, 259, 281, 291, 301, 326, 339, 359, 376, 389, 410, 420, 481, 499, 537, 559, 579, 622, 660, 699, 789]}, "dispersion_cm-1": {"(ζ, 0, 0)": {"ζ = 0": [0, 0, 0, 110, 150, 166, 172, 200, 224, 234, 255, 256, 288, 299, 310, 337, 354, 361, 383, 402, 424, 454, 499, 530, 552, 562, 607, 635, 660, 795], "ζ = 1/4*": [47, 60, 92, 101, 136, 153, 188, 210, 221, 242, 262, 274, 283, 306, 314, 341, 351, 360, 382, 406, 423, 467, 490, 524, 557, 577, 612, 646, 681, 798], "ζ = 1/2": [86, 91, 98, 116, 129, 133, 200, 210, 231, 256, 263, 270, 281, 296, 309, 342, 357, 370, 389, 406, 424, 463, 505, 524, 555, 581, 613, 669, 710, 795]}, "(0, ζ, 0)": {"ζ = 0": [0, 0, 0, 110, 150, 166, 172, 200, 224, 234, 255, 256, 288, 299, 310, 337, 354, 361, 383, 402, 424, 454, 499, 530, 552, 562, 607, 635, 660, 795], "ζ = 1/4*": [45, 59, 89, 106, 141, 152, 170, 207, 227, 244, 252, 266, 288, 310, 319, 334, 347, 369, 386, 392, 431, 465, 508, 539, 557, 567, 614, 647, 674, 797], "ζ = 1/2": [72, 86, 104, 135, 137, 142, 170, 199, 228, 250, 258, 268, 287, 298, 332, 342, 362, 367, 372, 392, 436, 471, 511, 546, 562, 568, 627, 664, 695, 799]}, "(0, 0, ζ)": {"ζ = 0": [0, 0, 0, 110, 150, 166, 172, 200, 224, 234, 255, 256, 288, 299, 310, 337, 354, 361, 383, 402, 424, 454, 499, 530, 552, 562, 607, 635, 660, 795], "ζ = 1/4*": [47, 56, 89, 114, 135, 147, 181, 208, 220, 240, 261, 267, 282, 317, 325, 332, 359, 364, 384, 402, 415, 458, 506, 550, 556, 567, 616, 643, 666, 803], "ζ = 1/2": [79, 91, 100, 116, 125, 138, 189, 208, 227, 256, 258, 274, 281, 308, 331, 342, 358, 370, 388, 397, 405, 462, 513, 558, 564, 582, 619, 662, 683, 805]}}, "density_of_states": {"bin_width_cm-1": 50, "percent_of_modes": [1, 7, 12, 4, 9, 11, 10, 11, 5, 5, 5, 7, 5, 4, 2, 2, 1]}, "mean_frequency_cm-1": 354, "mean_frequency_by_element_cm-1": {"Ag": 137, "Mg": 304, "W": 177, "O": 437}, "debye_temperature_of_the_mean_frequency_K": 680, "widest_gap_cm-1": 63, "branch_groups": [{"branches": 21, "range_cm-1": [0, 436], "kinetic_energy_percent": {"O": 46, "Mg": 26, "Ag": 14, "W": 13}}, {"branches": 5, "range_cm-1": [454, 585], "kinetic_energy_percent": {"O": 89}}, {"branches": 3, "range_cm-1": [600, 726], "kinetic_energy_percent": {"O": 93}}, {"branches": 1, "range_cm-1": [789, 807], "kinetic_energy_percent": {"O": 99}}], "zero_point_energy_meV_per_atom": 65.9, "vibrational_free_energy_meV_per_atom": {"50 K": 66, "100 K": 64, "200 K": 55, "298 K": 39, "600 K": -48, "1000 K": -218}, "vibrational_entropy_J_per_K_mol_atoms": {"50 K": 1.3, "100 K": 4.7, "200 K": 12.6, "298 K": 19.5, "600 K": 34.5, "1000 K": 46.6}, "isochoric_heat_capacity_J_per_K_mol_atoms": {"50 K": 2.8, "100 K": 7.6, "200 K": 15.2, "298 K": 19.2, "600 K": 23.2, "1000 K": 24.3}, "isochoric_specific_heat_at_298_K_J_per_g_K": 0.439, "mean_on_site_force_constant_N_per_m": {"Ag": 157, "Mg": 149, "W": 587, "O": 211}, "rms_displacement_along_one_axis_at_298_K_Å": null, "rms_displacement_along_one_axis_at_0_K_Å": null, "rms_displacement_by_axis_at_298_K_Å": null}, "ground_state": {"method": "r²SCAN", "program": "dft", "energy_above_hull_meV_per_atom": 96, "magnetic_order": "ferromagnetic"}, "notes_on_the_results": {"notes": ["No Born charges could be had, so the LO–TO splitting is left out near Γ, and the top of each band of modes may be too low. So may the highest frequency, and any gap between the bands may be too wide or not be real.", "No mode is imaginary at the wavevectors that were calculated. Between them the interpolation dips to 16i cm⁻¹ in a few modes, which is probably its own error.", "The zone's boundary is listed only where a wave doubles the cell. The softest mode there has 58% of its kinetic energy on W, 22% on O and 10% on Mg.", "The displacements are unsettled and may be far off, and the sums at 50 to 200 K are less sure than the rest, since they rest on the longest waves, which the interpolation makes too soft.", "The forces are those of its calculated ferromagnetic order at 0 K.", "The dispersion's lines are in the reciprocal axes of the conventional cell, and run from Γ up to the wave that doubles the primitive cell. A point with * is interpolated, which is least sure for the lowest branches, and can make a real mode imaginary. Here the interpolation may well make the lowest modes too soft. Without the LO–TO splitting, its longitudinal modes may be too low at ζ = 0, and any interpolated point is less sure.", "The remaining notes are on the crystal's structure and ground state.", "Learned potentials relaxed some other structures of this formula and put them higher, and DFT didn't calculate them, so one may still be lower.", "Without a U, the gap in r²SCAN of a compound with moments on an open d shell can be several times too narrow."]}, "run_times": {"this_property": ["r²SCAN single point, 280 runs (spin-polarised): from 15 s (10 atoms, 8×8×8 k-mesh) to 2.7 min (20 atoms, 256 k-points) on 16 vCPUs, summing to 5.2 h.", "PBEsol+U single point, 4 runs (10 atoms, spin-polarised): from 12 s (48 k-points, light settings) to 27 s (100 k-points) on 4 vCPUs (Intel Xeon), summing to 67 s.", "PBEsol+U single point, 2 runs (10 atoms, spin-polarised): 25 s (384 k-points) and 38 s (7×7×7 k-mesh) on 16 vCPUs (Intel Xeon).", "PBEsol+U search for the lowest filling of the orbitals, 2 runs (10 atoms, 3×3×3 k-mesh, spin-polarised, light settings): 9 to 13 s each on 4 vCPUs (Intel Xeon).", "PBEsol+U relaxation (10 atoms, 180 k-points, spin-polarised, 8 steps): 54 s on 16 vCPUs (Intel Xeon).", "PBEsol+U single point with band energies, 2 runs (10 atoms, 7×7×7 k-mesh, spin-polarised): 20 s (bands at 22 k-points) and 50 s (bands at 586 k-points) on 16 vCPUs (Intel Xeon).", "phonopy, phonon spectrum and thermal properties from given force constants (10 atoms): 2 s on 4 vCPUs (AMD EPYC).", "phonopy, phonon density of states from given force constants (10 atoms): 2 s on 4 vCPUs (AMD EPYC).", "phonopy, phonon dispersion from given force constants (10 atoms): 2 s on 4 vCPUs (AMD EPYC).", "Together these used 85 vCPU-hours."]}}